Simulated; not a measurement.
{"series": "The resistance that guests add to the Σ5 (310)[001] symmetric tilt boundary of W (bcc)", "what_changes": "the guest", "about": "These values are gathered from the members' own records, and the series may have further members that aren't given here. A pair of members is compared in the methods that have both. The methods disagree on it if two put it in opposite orders, each by more than any stated margin, and it's otherwise too close to tell if one is within that margin. Signs are counted likewise. A percentage is null where the mean size is within the margin. Agreement between methods doesn't show that they're right.", "quantities": [{"quantity": "the added specific resistance at 1.26 guests per nm², in fΩ m²", "methods_and_checks": ["Landauer transmission from plane-wave DFT, in r²SCAN, PBEsol, LAK (the meta-GGA of Lebeda, Aschebrock and Kümmel) and PBEsol+SOC (with spin–orbit coupling), across one flat, ordered boundary that r²SCAN relaxed from potentials' proposals. The resistance leaves out the perfect crystals' ballistic one. We found no usable measurement of what a known amount of an impurity adds to a boundary's resistance. On elemental metals' clean boundaries this method missed its lab check, as in earlier studies, since real polycrystals resisted up to several times as much. The guests are an ordered array, relaxed from the lowest site that a dilute search found."], "members": [{"member": "Ag", "note": "The clean boundary has 1.13 fΩ m² in r²SCAN. In r²SCAN and PBEsol and LAK and PBEsol+SOC this cell or the clean one lacks the second, refined self-consistent run, so their difference is less sure.", "r²SCAN": 0.24, "PBEsol": 0.21, "LAK": 0.35, "PBEsol+SOC": 0.29}, {"member": "Al", "note": "The clean boundary has 1.13 fΩ m² in r²SCAN. In r²SCAN and PBEsol and LAK and PBEsol+SOC this cell or the clean one lacks the second, refined self-consistent run, so their difference is less sure.", "r²SCAN": 0.16, "PBEsol": 0.15, "LAK": 0.23, "PBEsol+SOC": 0.2}, {"member": "B", "note": "The clean boundary has 1.13 fΩ m² in r²SCAN. In r²SCAN and PBEsol and LAK and PBEsol+SOC this cell or the clean one lacks the second, refined self-consistent run, so their difference is less sure.", "r²SCAN": -0.03, "PBEsol": -0.01, "LAK": -0.01, "PBEsol+SOC": -0.02}, {"member": "C", "note": "The clean boundary has 1.13 fΩ m² in r²SCAN. In r²SCAN and PBEsol and LAK and PBEsol+SOC this cell or the clean one lacks the second, refined self-consistent run, so their difference is less sure.", "r²SCAN": -0.01, "PBEsol": 0.01, "LAK": 0.01, "PBEsol+SOC": 0.01}, {"member": "Cl", "note": "The clean boundary has 1.13 fΩ m² in r²SCAN. In r²SCAN and PBEsol and LAK and PBEsol+SOC this cell or the clean one lacks the second, refined self-consistent run, so their difference is less sure.", "r²SCAN": 0.24, "PBEsol": 0.21, "LAK": 0.4, "PBEsol+SOC": 0.27}, {"member": "Cu", "note": "The clean boundary has 1.13 fΩ m² in r²SCAN. In r²SCAN and PBEsol and LAK and PBEsol+SOC this cell or the clean one lacks the second, refined self-consistent run, so their difference is less sure.", "r²SCAN": 0.15, "PBEsol": 0.14, "LAK": 0.25, "PBEsol+SOC": 0.19}, {"member": "F", "note": "The clean boundary has 1.13 fΩ m² in r²SCAN. In r²SCAN and PBEsol and LAK and PBEsol+SOC this cell or the clean one lacks the second, refined self-consistent run, so their difference is less sure.", "r²SCAN": 0.08, "PBEsol": 0.1, "LAK": 0.1, "PBEsol+SOC": 0.1}, {"member": "H", "note": "The clean boundary has 1.13 fΩ m² in r²SCAN. In r²SCAN and PBEsol and LAK and PBEsol+SOC this cell or the clean one lacks the second, refined self-consistent run, so their difference is less sure.", "r²SCAN": -0.01, "PBEsol": 0.0, "LAK": 0.0, "PBEsol+SOC": -0.01}, {"member": "Mg", "note": "The clean boundary has 1.13 fΩ m² in r²SCAN. In r²SCAN and PBEsol and LAK and PBEsol+SOC this cell or the clean one lacks the second, refined self-consistent run, so their difference is less sure.", "r²SCAN": 0.22, "PBEsol": 0.2, "LAK": 0.31, "PBEsol+SOC": 0.25}, {"member": "Mo", "note": "The clean boundary has 1.13 fΩ m² in r²SCAN. In r²SCAN and PBEsol and LAK and PBEsol+SOC this cell or the clean one lacks the second, refined self-consistent run, so their difference is less sure.", "r²SCAN": -0.01, "PBEsol": -0.01, "LAK": -0.01, "PBEsol+SOC": -0.02}, {"member": "N", "note": "The clean boundary has 1.13 fΩ m² in r²SCAN. In r²SCAN and PBEsol and LAK and PBEsol+SOC this cell or the clean one lacks the second, refined self-consistent run, so their difference is less sure.", "r²SCAN": 0.1, "PBEsol": 0.11, "LAK": 0.13, "PBEsol+SOC": 0.1}, {"member": "O", "note": "The clean boundary has 1.13 fΩ m² in r²SCAN. In r²SCAN and PBEsol and LAK and PBEsol+SOC this cell or the clean one lacks the second, refined self-consistent run, so their difference is less sure.", "r²SCAN": 0.21, "PBEsol": 0.21, "LAK": 0.28, "PBEsol+SOC": 0.22}, {"member": "P", "note": "The clean boundary has 1.13 fΩ m² in r²SCAN. In r²SCAN and PBEsol and LAK and PBEsol+SOC this cell or the clean one lacks the second, refined self-consistent run, so their difference is less sure.", "r²SCAN": 0.05, "PBEsol": 0.04, "LAK": 0.11, "PBEsol+SOC": 0.04}, {"member": "Ru", "note": "The clean boundary has 1.13 fΩ m² in r²SCAN. In r²SCAN and PBEsol and LAK and PBEsol+SOC this cell or the clean one lacks the second, refined self-consistent run, so their difference is less sure.", "r²SCAN": 0.0, "PBEsol": 0.0, "LAK": 0.01, "PBEsol+SOC": 0.02}, {"member": "S", "note": "The clean boundary has 1.13 fΩ m² in r²SCAN. In r²SCAN and PBEsol and LAK and PBEsol+SOC this cell or the clean one lacks the second, refined self-consistent run, so their difference is less sure.", "r²SCAN": 0.09, "PBEsol": 0.08, "LAK": 0.13, "PBEsol+SOC": 0.07}, {"member": "Si", "note": "The clean boundary has 1.13 fΩ m² in r²SCAN. In r²SCAN and PBEsol and LAK and PBEsol+SOC this cell or the clean one lacks the second, refined self-consistent run, so their difference is less sure.", "r²SCAN": 0.0, "PBEsol": 0.01, "LAK": 0.05, "PBEsol+SOC": 0.01}, {"member": "Sn", "note": "The clean boundary has 1.13 fΩ m² in r²SCAN. In r²SCAN and PBEsol and LAK and PBEsol+SOC this cell or the clean one lacks the second, refined self-consistent run, so their difference is less sure.", "r²SCAN": 0.22, "PBEsol": 0.2, "LAK": 0.3, "PBEsol+SOC": 0.22}, {"member": "Ta", "note": "The clean boundary has 1.13 fΩ m² in r²SCAN. In r²SCAN and PBEsol and LAK and PBEsol+SOC this cell or the clean one lacks the second, refined self-consistent run, so their difference is less sure.", "r²SCAN": 0.05, "PBEsol": 0.04, "LAK": 0.09, "PBEsol+SOC": 0.07}, {"member": "Ti", "note": "The clean boundary has 1.13 fΩ m² in r²SCAN. In r²SCAN the guest hardly binds to this boundary, if at all, so it wouldn't gather there. Its site lies 1.2 Å from the plane. In r²SCAN and PBEsol and LAK and PBEsol+SOC this cell or the clean one lacks the second, refined self-consistent run, so their difference is less sure.", "r²SCAN": 0.07, "PBEsol": 0.06, "LAK": 0.1, "PBEsol+SOC": 0.09}, {"member": "Zn", "note": "The clean boundary has 1.13 fΩ m² in r²SCAN. In r²SCAN and PBEsol and LAK and PBEsol+SOC this cell or the clean one lacks the second, refined self-consistent run, so their difference is less sure.", "r²SCAN": 0.19, "PBEsol": 0.16, "LAK": 0.28, "PBEsol+SOC": 0.21}], "agreement": {"margin": 0.034, "all methods": {"on_each_member's_sign": {"agree": 14, "disagree": 0, "too_close_to_tell": 6}, "on_each_pair's_order": {"agree": 134, "disagree": 0, "too_close_to_tell": 56}}, "PBEsol against r²SCAN": {"on_each_member's_sign": {"agree": 14, "disagree": 0, "too_close_to_tell": 6}, "on_each_pair's_order": {"agree": 143, "disagree": 0, "too_close_to_tell": 47}, "mean_difference": -0.005, "mean_absolute_difference_as_percent_of_the_mean_size": 13.1, "mean_absolute_difference_in_changes_between_members_as_percent_of_their_mean_size": 17.0}, "LAK against r²SCAN": {"on_each_member's_sign": {"agree": 14, "disagree": 0, "too_close_to_tell": 6}, "on_each_pair's_order": {"agree": 145, "disagree": 0, "too_close_to_tell": 45}, "mean_difference": 0.055, "mean_absolute_difference_as_percent_of_the_mean_size": 51.6, "mean_absolute_difference_in_changes_between_members_as_percent_of_their_mean_size": 41.8}, "PBEsol+SOC against r²SCAN": {"on_each_member's_sign": {"agree": 14, "disagree": 0, "too_close_to_tell": 6}, "on_each_pair's_order": {"agree": 138, "disagree": 0, "too_close_to_tell": 52}, "mean_difference": 0.015, "mean_absolute_difference_as_percent_of_the_mean_size": 17.8, "mean_absolute_difference_in_changes_between_members_as_percent_of_their_mean_size": 18.8}}}, {"quantity": "the added specific resistance at 3.15 guests per nm², in fΩ m²", "methods_and_checks": ["Landauer transmission from plane-wave DFT, in r²SCAN, PBEsol, LAK (the meta-GGA of Lebeda, Aschebrock and Kümmel) and PBEsol+SOC (with spin–orbit coupling), across one flat, ordered boundary that r²SCAN relaxed from potentials' proposals. The resistance leaves out the perfect crystals' ballistic one. We found no usable measurement of what a known amount of an impurity adds to a boundary's resistance. On elemental metals' clean boundaries this method missed its lab check, as in earlier studies, since real polycrystals resisted up to several times as much. The guests are an ordered array, relaxed from the lowest site that a dilute search found."], "members": [{"member": "Ag", "note": "The clean boundary has 1.13 fΩ m² in r²SCAN. In r²SCAN and PBEsol and LAK and PBEsol+SOC this cell or the clean one lacks the second, refined self-consistent run, so their difference is less sure.", "r²SCAN": 0.48, "PBEsol": 0.44, "LAK": 0.7, "PBEsol+SOC": 0.47}, {"member": "Al", "note": "The clean boundary has 1.13 fΩ m² in r²SCAN. In r²SCAN and PBEsol and LAK and PBEsol+SOC this cell or the clean one lacks the second, refined self-consistent run, so their difference is less sure.", "r²SCAN": 0.36, "PBEsol": 0.33, "LAK": 0.49, "PBEsol+SOC": 0.45}, {"member": "B", "note": "The clean boundary has 1.13 fΩ m² in r²SCAN. From its start at the searched site the grains slid by 0.6 Å, and neighbours' distances changed by up to 0.2 Å. So the boundary has changed its form, and the added resistance includes that. In r²SCAN and PBEsol and LAK and PBEsol+SOC this cell or the clean one lacks the second, refined self-consistent run, so their difference is less sure.", "r²SCAN": 0.33, "PBEsol": 0.31, "LAK": 0.42, "PBEsol+SOC": 0.25}, {"member": "C", "note": "The clean boundary has 1.13 fΩ m² in r²SCAN. From its start at the searched site the grains slid by 0.6 Å, and neighbours' distances changed by up to 0.2 Å. So the boundary has changed its form, and the added resistance includes that. In r²SCAN and PBEsol and LAK and PBEsol+SOC this cell or the clean one lacks the second, refined self-consistent run, so their difference is less sure.", "r²SCAN": 0.46, "PBEsol": 0.42, "LAK": 0.51, "PBEsol+SOC": 0.34}, {"member": "Cl", "note": "The clean boundary has 1.13 fΩ m² in r²SCAN. From its start at the searched site the grains slid by 0.6 Å, and neighbours' distances changed by up to 0.5 Å. So the boundary has changed its form, and the added resistance includes that. In r²SCAN and PBEsol and LAK and PBEsol+SOC this cell or the clean one lacks the second, refined self-consistent run, so their difference is less sure.", "r²SCAN": 0.51, "PBEsol": 0.41, "LAK": 0.86, "PBEsol+SOC": 0.52}, {"member": "Cu", "note": "The clean boundary has 1.13 fΩ m² in r²SCAN. In r²SCAN and PBEsol and LAK and PBEsol+SOC this cell or the clean one lacks the second, refined self-consistent run, so their difference is less sure.", "r²SCAN": 0.31, "PBEsol": 0.3, "LAK": 0.39, "PBEsol+SOC": 0.33}, {"member": "F", "note": "The clean boundary has 1.13 fΩ m² in r²SCAN. In r²SCAN and PBEsol and LAK and PBEsol+SOC this cell or the clean one lacks the second, refined self-consistent run, so their difference is less sure.", "r²SCAN": 0.31, "PBEsol": 0.32, "LAK": 0.32, "PBEsol+SOC": 0.28}, {"member": "H", "note": "The clean boundary has 1.13 fΩ m² in r²SCAN. In r²SCAN and PBEsol and LAK and PBEsol+SOC this cell or the clean one lacks the second, refined self-consistent run, so their difference is less sure.", "r²SCAN": -0.04, "PBEsol": 0.0, "LAK": -0.06, "PBEsol+SOC": -0.03}, {"member": "Mg", "note": "The clean boundary has 1.13 fΩ m² in r²SCAN. In r²SCAN and PBEsol and LAK and PBEsol+SOC this cell or the clean one lacks the second, refined self-consistent run, so their difference is less sure.", "r²SCAN": 0.52, "PBEsol": 0.49, "LAK": 0.78, "PBEsol+SOC": 0.59}, {"member": "Mo", "note": "The clean boundary has 1.13 fΩ m² in r²SCAN. In r²SCAN and PBEsol and LAK and PBEsol+SOC this cell or the clean one lacks the second, refined self-consistent run, so their difference is less sure.", "r²SCAN": -0.05, "PBEsol": -0.04, "LAK": -0.05, "PBEsol+SOC": -0.06}, {"member": "N", "note": "The clean boundary has 1.13 fΩ m² in r²SCAN. From its start at the searched site the grains slid by 0.6 Å, and neighbours' distances changed by up to 0.2 Å. So the boundary has changed its form, and the added resistance includes that. In r²SCAN and PBEsol and LAK and PBEsol+SOC this cell or the clean one lacks the second, refined self-consistent run, so their difference is less sure.", "r²SCAN": 0.09, "PBEsol": 0.12, "LAK": 0.08, "PBEsol+SOC": 0.14}, {"member": "O", "note": "The clean boundary has 1.13 fΩ m² in r²SCAN. From its start at the searched site the grains slid by 0.6 Å, and neighbours' distances changed by up to 0.2 Å. So the boundary has changed its form, and the added resistance includes that. In r²SCAN and PBEsol and LAK and PBEsol+SOC this cell or the clean one lacks the second, refined self-consistent run, so their difference is less sure.", "r²SCAN": 0.37, "PBEsol": 0.34, "LAK": 0.41, "PBEsol+SOC": 0.37}, {"member": "P", "note": "The clean boundary has 1.13 fΩ m² in r²SCAN. From its start at the searched site the grains slid by 0.6 Å, and neighbours' distances changed by up to 0.2 Å. So the boundary has changed its form, and the added resistance includes that. In r²SCAN and PBEsol and LAK and PBEsol+SOC this cell or the clean one lacks the second, refined self-consistent run, so their difference is less sure.", "r²SCAN": 0.04, "PBEsol": 0.06, "LAK": 0.02, "PBEsol+SOC": 0.09}, {"member": "Ru", "note": "The clean boundary has 1.13 fΩ m² in r²SCAN. In r²SCAN and PBEsol and LAK and PBEsol+SOC this cell or the clean one lacks the second, refined self-consistent run, so their difference is less sure.", "r²SCAN": 0.03, "PBEsol": 0.03, "LAK": 0.1, "PBEsol+SOC": 0.03}, {"member": "S", "note": "The clean boundary has 1.13 fΩ m² in r²SCAN. From its start at the searched site the grains slid by 0.6 Å, and neighbours' distances changed by up to 0.2 Å. So the boundary has changed its form, and the added resistance includes that. The methods differ by more than twofold on what the guest adds, so its size is unsettled. In r²SCAN and PBEsol and LAK and PBEsol+SOC this cell or the clean one lacks the second, refined self-consistent run, so their difference is less sure.", "r²SCAN": 0.16, "PBEsol": 0.18, "LAK": 0.1, "PBEsol+SOC": 0.19}, {"member": "Si", "note": "The clean boundary has 1.13 fΩ m² in r²SCAN. From its start at the searched site the grains slid by 0.6 Å, and neighbours' distances changed by up to 0.3 Å. So the boundary has changed its form, and the added resistance includes that. The methods differ by more than twofold on what the guest adds, so its size is unsettled. In r²SCAN and PBEsol and LAK and PBEsol+SOC this cell or the clean one lacks the second, refined self-consistent run, so their difference is less sure.", "r²SCAN": -0.1, "PBEsol": -0.07, "LAK": -0.13, "PBEsol+SOC": -0.05}, {"member": "Sn", "note": "The clean boundary has 1.13 fΩ m² in r²SCAN. In r²SCAN and PBEsol and LAK and PBEsol+SOC this cell or the clean one lacks the second, refined self-consistent run, so their difference is less sure.", "r²SCAN": 0.67, "PBEsol": 0.59, "LAK": 0.8, "PBEsol+SOC": 0.59}, {"member": "Ta", "note": "The clean boundary has 1.13 fΩ m² in r²SCAN. In r²SCAN and PBEsol and LAK and PBEsol+SOC this cell or the clean one lacks the second, refined self-consistent run, so their difference is less sure.", "r²SCAN": 0.1, "PBEsol": 0.09, "LAK": 0.17, "PBEsol+SOC": 0.15}, {"member": "Ti", "note": "The clean boundary has 1.13 fΩ m² in r²SCAN. In r²SCAN the guest hardly binds to this boundary, if at all, so it wouldn't gather there. Its site lies 1.2 Å from the plane. In r²SCAN and PBEsol and LAK and PBEsol+SOC this cell or the clean one lacks the second, refined self-consistent run, so their difference is less sure.", "r²SCAN": 0.14, "PBEsol": 0.14, "LAK": 0.2, "PBEsol+SOC": 0.21}, {"member": "Zn", "note": "The clean boundary has 1.13 fΩ m² in r²SCAN. In r²SCAN and PBEsol and LAK and PBEsol+SOC this cell or the clean one lacks the second, refined self-consistent run, so their difference is less sure.", "r²SCAN": 0.48, "PBEsol": 0.4, "LAK": 0.7, "PBEsol+SOC": 0.52}], "agreement": {"margin": 0.034, "all methods": {"on_each_member's_sign": {"agree": 17, "disagree": 0, "too_close_to_tell": 3}, "on_each_pair's_order": {"agree": 153, "disagree": 7, "too_close_to_tell": 30}}, "PBEsol against r²SCAN": {"on_each_member's_sign": {"agree": 18, "disagree": 0, "too_close_to_tell": 2}, "on_each_pair's_order": {"agree": 166, "disagree": 0, "too_close_to_tell": 24}, "mean_difference": -0.0155, "mean_absolute_difference_as_percent_of_the_mean_size": 11.4, "mean_absolute_difference_in_changes_between_members_as_percent_of_their_mean_size": 16.9}, "LAK against r²SCAN": {"on_each_member's_sign": {"agree": 18, "disagree": 0, "too_close_to_tell": 2}, "on_each_pair's_order": {"agree": 165, "disagree": 2, "too_close_to_tell": 23}, "mean_difference": 0.082, "mean_absolute_difference_as_percent_of_the_mean_size": 34.6, "mean_absolute_difference_in_changes_between_members_as_percent_of_their_mean_size": 45.9}, "PBEsol+SOC against r²SCAN": {"on_each_member's_sign": {"agree": 18, "disagree": 0, "too_close_to_tell": 2}, "on_each_pair's_order": {"agree": 168, "disagree": 1, "too_close_to_tell": 21}, "mean_difference": 0.0105, "mean_absolute_difference_as_percent_of_the_mean_size": 15.7, "mean_absolute_difference_in_changes_between_members_as_percent_of_their_mean_size": 23.3}}}, {"quantity": "the added specific resistance at 6.3 guests per nm², in fΩ m²", "methods_and_checks": ["Landauer transmission from plane-wave DFT, in r²SCAN, PBEsol, LAK (the meta-GGA of Lebeda, Aschebrock and Kümmel) and PBEsol+SOC (with spin–orbit coupling), across one flat, ordered boundary that r²SCAN relaxed from potentials' proposals. The resistance leaves out the perfect crystals' ballistic one. We found no usable measurement of what a known amount of an impurity adds to a boundary's resistance. On elemental metals' clean boundaries this method missed its lab check, as in earlier studies, since real polycrystals resisted up to several times as much. The guests are an ordered array, relaxed from the lowest site that a dilute search found."], "members": [{"member": "Ag", "note": "The clean boundary has 1.13 fΩ m² in r²SCAN. From its start at the searched site the grains slid by 0.6 Å, and neighbours' distances changed by up to 0.3 Å. So the boundary has changed its form, and the added resistance includes that. In r²SCAN and PBEsol and LAK and PBEsol+SOC this cell or the clean one lacks the second, refined self-consistent run, so their difference is less sure.", "r²SCAN": 0.92, "PBEsol": 0.82, "LAK": 1.16, "PBEsol+SOC": 0.93}, {"member": "Al", "note": "The clean boundary has 1.13 fΩ m² in r²SCAN. From its start at the searched site the grains slid by 0.9 Å, and neighbours' distances changed by up to 0.5 Å. So the boundary has changed its form, and the added resistance includes that. In r²SCAN and PBEsol and LAK and PBEsol+SOC this cell or the clean one lacks the second, refined self-consistent run, so their difference is less sure.", "r²SCAN": 1.2, "PBEsol": 1.14, "LAK": 1.19, "PBEsol+SOC": 1.38}, {"member": "B", "note": "The clean boundary has 1.13 fΩ m² in r²SCAN. From its start at the searched site the grains slid by 0.6 Å, and neighbours' distances changed by up to 0.2 Å. So the boundary has changed its form, and the added resistance includes that. In r²SCAN and PBEsol and LAK and PBEsol+SOC this cell or the clean one lacks the second, refined self-consistent run, so their difference is less sure.", "r²SCAN": 1.17, "PBEsol": 1.02, "LAK": 1.34, "PBEsol+SOC": 1.0}, {"member": "C", "note": "The clean boundary has 1.13 fΩ m² in r²SCAN. From its start at the searched site the grains slid by 0.6 Å, and neighbours' distances changed by up to 0.2 Å. So the boundary has changed its form, and the added resistance includes that. In r²SCAN and PBEsol and LAK and PBEsol+SOC this cell or the clean one lacks the second, refined self-consistent run, so their difference is less sure.", "r²SCAN": 1.17, "PBEsol": 1.05, "LAK": 1.12, "PBEsol+SOC": 1.21}, {"member": "Cl", "note": "The clean boundary has 1.13 fΩ m² in r²SCAN. From its start at the searched site the grains slid by 0.7 Å, and neighbours' distances changed by up to 0.3 Å. So the boundary has changed its form, and the added resistance includes that. In r²SCAN and PBEsol and LAK and PBEsol+SOC this cell or the clean one lacks the second, refined self-consistent run, so their difference is less sure.", "r²SCAN": 1.12, "PBEsol": 0.92, "LAK": 1.48, "PBEsol+SOC": 1.05}, {"member": "Cu", "note": "The clean boundary has 1.13 fΩ m² in r²SCAN. From its start at the searched site the grains slid by 1.2 Å, and neighbours' distances changed by up to 1.2 Å. So the boundary has changed its form, and the added resistance includes that. The methods differ by more than twofold on what the guest adds, so its size is unsettled. In r²SCAN and PBEsol and LAK and PBEsol+SOC this cell or the clean one lacks the second, refined self-consistent run, so their difference is less sure.", "r²SCAN": 0.17, "PBEsol": 0.19, "LAK": 0.2, "PBEsol+SOC": 0.07}, {"member": "F", "note": "The clean boundary has 1.13 fΩ m² in r²SCAN. From its start at the searched site the grains slid by 0.6 Å, and neighbours' distances changed by up to 0.8 Å. So the boundary has changed its form, and the added resistance includes that. In r²SCAN and PBEsol and LAK and PBEsol+SOC this cell or the clean one lacks the second, refined self-consistent run, so their difference is less sure.", "r²SCAN": 0.62, "PBEsol": 0.52, "LAK": 0.63, "PBEsol+SOC": 0.44}, {"member": "H", "note": "The clean boundary has 1.13 fΩ m² in r²SCAN. The methods differ by more than twofold on what the guest adds, so its size is unsettled. In r²SCAN and PBEsol and LAK and PBEsol+SOC this cell or the clean one lacks the second, refined self-consistent run, so their difference is less sure.", "r²SCAN": 0.05, "PBEsol": 0.1, "LAK": 0.0, "PBEsol+SOC": 0.05}, {"member": "Mg", "note": "The clean boundary has 1.13 fΩ m² in r²SCAN. From its start at the searched site the grains slid by 1.1 Å, and neighbours' distances changed by up to 1.1 Å. So the boundary has changed its form, and the added resistance includes that. In r²SCAN and PBEsol and LAK and PBEsol+SOC this cell or the clean one lacks the second, refined self-consistent run, so their difference is less sure.", "r²SCAN": 1.43, "PBEsol": 1.26, "LAK": 1.75, "PBEsol+SOC": 1.41}, {"member": "Mo", "note": "The clean boundary has 1.13 fΩ m² in r²SCAN. In r²SCAN and PBEsol and LAK and PBEsol+SOC this cell or the clean one lacks the second, refined self-consistent run, so their difference is less sure.", "r²SCAN": -0.05, "PBEsol": -0.04, "LAK": -0.08, "PBEsol+SOC": -0.08}, {"member": "N", "note": "The clean boundary has 1.13 fΩ m² in r²SCAN. From its start at the searched site the grains slid by 0.6 Å, and neighbours' distances changed by up to 0.2 Å. So the boundary has changed its form, and the added resistance includes that. In r²SCAN and PBEsol and LAK and PBEsol+SOC this cell or the clean one lacks the second, refined self-consistent run, so their difference is less sure.", "r²SCAN": 0.44, "PBEsol": 0.44, "LAK": 0.46, "PBEsol+SOC": 0.59}, {"member": "O", "note": "The clean boundary has 1.13 fΩ m² in r²SCAN. From its start at the searched site the grains slid by 0.7 Å, and neighbours' distances changed by up to 0.3 Å. So the boundary has changed its form, and the added resistance includes that. In r²SCAN and PBEsol and LAK and PBEsol+SOC this cell or the clean one lacks the second, refined self-consistent run, so their difference is less sure.", "r²SCAN": 0.94, "PBEsol": 0.76, "LAK": 1.16, "PBEsol+SOC": 0.89}, {"member": "P", "note": "The clean boundary has 1.13 fΩ m² in r²SCAN. From its start at the searched site the grains slid by 0.6 Å, and neighbours' distances changed by up to 0.3 Å. So the boundary has changed its form, and the added resistance includes that. In r²SCAN and PBEsol and LAK and PBEsol+SOC this cell or the clean one lacks the second, refined self-consistent run, so their difference is less sure.", "r²SCAN": 0.46, "PBEsol": 0.41, "LAK": 0.46, "PBEsol+SOC": 0.49}, {"member": "Ru", "note": "The clean boundary has 1.13 fΩ m² in r²SCAN. From its start at the searched site the grains slid by 0.6 Å, and neighbours' distances changed by up to 0.2 Å. So the boundary has changed its form, and the added resistance includes that. The methods differ by more than twofold on what the guest adds, so its size is unsettled. In r²SCAN and PBEsol and LAK and PBEsol+SOC this cell or the clean one lacks the second, refined self-consistent run, so their difference is less sure.", "r²SCAN": 0.07, "PBEsol": 0.07, "LAK": 0.21, "PBEsol+SOC": 0.08}, {"member": "S", "note": "The clean boundary has 1.13 fΩ m² in r²SCAN. From its start at the searched site the grains slid by 0.8 Å, and neighbours' distances changed by up to 0.6 Å. So the boundary has changed its form, and the added resistance includes that. In r²SCAN and PBEsol and LAK and PBEsol+SOC this cell or the clean one lacks the second, refined self-consistent run, so their difference is less sure.", "r²SCAN": 1.21, "PBEsol": 1.05, "LAK": 1.45, "PBEsol+SOC": 1.04}, {"member": "Si", "note": "The clean boundary has 1.13 fΩ m² in r²SCAN. From its start at the searched site the grains slid by 0.6 Å, and neighbours' distances changed by up to 0.3 Å. So the boundary has changed its form, and the added resistance includes that. In r²SCAN and PBEsol and LAK and PBEsol+SOC this cell or the clean one lacks the second, refined self-consistent run, so their difference is less sure.", "r²SCAN": 0.51, "PBEsol": 0.43, "LAK": 0.58, "PBEsol+SOC": 0.41}, {"member": "Sn", "note": "The clean boundary has 1.13 fΩ m² in r²SCAN. From its start at the searched site the grains slid by 1.1 Å, and neighbours' distances changed by up to 1.1 Å. So the boundary has changed its form, and the added resistance includes that. In r²SCAN and PBEsol and LAK and PBEsol+SOC this cell or the clean one lacks the second, refined self-consistent run, so their difference is less sure.", "r²SCAN": 1.87, "PBEsol": 1.66, "LAK": 2.24, "PBEsol+SOC": 1.76}, {"member": "Ta", "note": "The clean boundary has 1.13 fΩ m² in r²SCAN. In r²SCAN and PBEsol and LAK and PBEsol+SOC this cell or the clean one lacks the second, refined self-consistent run, so their difference is less sure.", "r²SCAN": 0.28, "PBEsol": 0.27, "LAK": 0.36, "PBEsol+SOC": 0.33}, {"member": "Ti", "note": "The clean boundary has 1.13 fΩ m² in r²SCAN. In r²SCAN the guest hardly binds to this boundary, if at all, so it wouldn't gather there. Its site lies 1.2 Å from the plane. In r²SCAN and PBEsol and LAK and PBEsol+SOC this cell or the clean one lacks the second, refined self-consistent run, so their difference is less sure.", "r²SCAN": 0.5, "PBEsol": 0.47, "LAK": 0.63, "PBEsol+SOC": 0.52}, {"member": "Zn", "note": "The clean boundary has 1.13 fΩ m² in r²SCAN. From its start at the searched site the grains slid by 1.0 Å, and neighbours' distances changed by up to 0.9 Å. So the boundary has changed its form, and the added resistance includes that. In r²SCAN and PBEsol and LAK and PBEsol+SOC this cell or the clean one lacks the second, refined self-consistent run, so their difference is less sure.", "r²SCAN": 0.73, "PBEsol": 0.7, "LAK": 0.75, "PBEsol+SOC": 0.72}], "agreement": {"margin": 0.034, "all methods": {"on_each_member's_sign": {"agree": 19, "disagree": 0, "too_close_to_tell": 1}, "on_each_pair's_order": {"agree": 161, "disagree": 15, "too_close_to_tell": 14}}, "PBEsol against r²SCAN": {"on_each_member's_sign": {"agree": 20, "disagree": 0}, "on_each_pair's_order": {"agree": 177, "disagree": 0, "too_close_to_tell": 13}, "mean_difference": -0.0785, "mean_absolute_difference_as_percent_of_the_mean_size": 11.6, "mean_absolute_difference_in_changes_between_members_as_percent_of_their_mean_size": 15.6}, "LAK against r²SCAN": {"on_each_member's_sign": {"agree": 19, "disagree": 0, "too_close_to_tell": 1}, "on_each_pair's_order": {"agree": 172, "disagree": 5, "too_close_to_tell": 13}, "mean_difference": 0.114, "mean_absolute_difference_as_percent_of_the_mean_size": 17.2, "mean_absolute_difference_in_changes_between_members_as_percent_of_their_mean_size": 26.0}, "PBEsol+SOC against r²SCAN": {"on_each_member's_sign": {"agree": 20, "disagree": 0}, "on_each_pair's_order": {"agree": 168, "disagree": 8, "too_close_to_tell": 14}, "mean_difference": -0.026, "mean_absolute_difference_as_percent_of_the_mean_size": 10.1, "mean_absolute_difference_in_changes_between_members_as_percent_of_their_mean_size": 18.3}}}]}